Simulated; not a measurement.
{"formula": "Li2SrNpSe4", "space_group": "P2/m", "property": "relaxed structure and formation energy", "method": {"name": "r²SCAN", "program": "dft", "known_error": "On compounds of Pa to Cm in our tests, with or without rVV10, it missed over 50 measured formation enthalpies by 0.07 to 0.08 eV per atom and 147 volumes by 2.2% on average."}, "notes": ["A learned potential took the relaxation's first steps, and DFT finished it. No distortion of lower symmetry was looked for, except any that an order of spins or orbitals brings, so the crystal may be unstable against one.", "The values with spin–orbit coupling rest on a further run, with no atom moved and the spins started along c. All the others leave it out. With Pa to Cm we haven't tested the coupling's effect on the formation energy against measurement, and it can differ much between functionals and between programs.", "The hull is built from a list of measured and predicted phases of these elements, in the same method. Most of those were relaxed by a learned potential and then loosely by DFT, which in a few left the potential's cell as it was.", "In our tests the cohesive energies of Th to Cm missed by up to 1 eV per atom.", "A label such as Li1 counts that element's sites, in the structure's order.", "Our list of phases has no other structure of this formula, so none was compared.", "A partly filled 5f shell has several states in r²SCAN, and a calculation can end in one that is up to 0.1 eV per atom above the lowest, with another gap and another ranking of the magnetic orders.", "The moments on neptunium are the spins alone, without the orbital moment, which opposes the spin and is usually as large or larger. The real moments on neptunium, and their order, may be quite different, or they may vanish.", "Neptunium has no stable isotope, so this crystal is radioactive.", "r²SCAN can choose the wrong magnetic order, or give one to a crystal that really has none."], "structure": {"cell": {"a": 6.925, "b": 4.196, "c": 7.36, "beta": 110.45}, "sites": [["Li", "1a", 0, 0, 0], ["Li", "1f", 0, 0.5, 0.5], ["Sr", "1e", 0.5, 0.5, 0], ["Np", "1g", 0.5, 0, 0.5], ["Se", "2m", 0.2451, 0, 0.721], ["Se", "2n", 0.2447, 0.5, 0.2646]], "relaxed_in": "r²SCAN", "before_relaxation": {"source": "a calculated one from the Alexandria database", "space_group": "P2/m", "cell": {"a": 6.912, "b": 4.191, "c": 7.36, "beta": 110.74}, "sites": [["Li", "1a", 0, 0, 0], ["Li", "1f", 0, 0.5, 0.5], ["Sr", "1e", 0.5, 0.5, 0], ["Np", "1g", 0.5, 0, 0.5], ["Se", "2m", 0.2422, 0, 0.719], ["Se", "2n", 0.2449, 0.5, 0.2653]]}}, "values": {"formation_energy_eV_per_atom": -1.719, "energy_above_hull_meV_per_atom": 44, "cohesive_energy_eV_per_atom": 4.15, "band_gap_eV": 1.01, "gap_is_direct": false, "least_direct_gap_eV": 1.23, "density_g_per_cm3": 5.42, "volume_Å3_per_atom": 25.05, "magnetic_order": "antiferromagnetic", "kind_of_order_is_decided_in_this_method": true, "net_moment_μB_per_formula_unit": 0.0, "formation_energy_with_spin_orbit_eV_per_atom": -1.715, "band_gap_with_spin_orbit_eV": 0.99, "dimensions_of_bonding": 3, "is_polar": false, "nearest_neighbours_Å": {"Np–Se": 2.79, "Li–Se": 2.82, "Sr–Se": 3.03}, "neighbours": {"Li1": "6 Se (4 at 2.96 and 2 at 3.09 Å) [LiSe₆ octahedron, angles 83 to 97°]", "Li2": "6 Se (2 at 2.82 and 4 at 2.83 Å) [LiSe₆ octahedron, angles 84 to 96°]", "Sr": "6 Se (4 at 3.03 and 2 at 3.05 Å) [SrSe₆ octahedron, angles 84 to 96°]", "Np": "6 Se (2 at 2.79 and 4 at 2.90 Å) [NpSe₆ octahedron]", "Se1": "1 Np at 2.79 Å, 3 Li (2 at 2.83 and 1 at 3.09 Å) and 2 Sr at 3.03 Å", "Se2": "3 Li (1 at 2.82 and 2 at 2.96 Å), 2 Np at 2.90 Å and 1 Sr at 3.05 Å"}, "lowest_mixture_of_other_formulas": [{"formula": "Li2Se", "space_group": "Fm-3m", "share_of_atoms": 0.375, "formation_energy_eV_per_atom": -1.429, "structure_is_from": "the Materials Project"}, {"formula": "NpSe2", "space_group": "Pbcm", "share_of_atoms": 0.375, "formation_energy_eV_per_atom": -1.69, "structure_is_by_analogy": true}, {"formula": "SrSe", "space_group": "Fm-3m", "share_of_atoms": 0.25, "formation_energy_eV_per_atom": -2.376, "structure_is_from": "the Materials Project"}], "energy_above_that_mixture_meV_per_atom": 44}, "notes_on_the_results": {"notes": ["Through its 6 Se, Li1 shares edges with 6 Li, 4 Sr and 2 Np, and corners with 6 Np. Through its 6 Se, Li2 shares edges with 6 Li, 2 Sr and 4 Np, and corners with 6 Sr. Through its 6 Se, Sr shares edges with 6 Li, 2 Sr and 4 Np, and corners with 6 Li. Through its 6 Se, Np shares edges with 6 Li, 4 Sr and 2 Np, and corners with 6 Li.", "The formation energy is relative to bcc Li, fcc Sr (ferromagnetic in r²SCAN, unlike the real metal; the moments lower that metal by about 8 meV per Sr atom), α-Np and trigonal Se.", "Its gap is called direct or indirect in the zone of the magnetic cell, which is twice as large as the crystal's primitive cell and folds its bands. r²SCAN puts the filled 5f levels of neptunium too high and the empty ones too low, so the real gap may be much wider than r²SCAN's."]}, "run_times": {"relaxation_and_ground_state": ["The learned potential PET-OMat, first guess at the structure, which DFT may not use (8 atoms): 8 s on 4 vCPUs (Intel Xeon).", "r²SCAN single point, 14 runs (spin-polarised): from 98 s (8 atoms, 48 k-points) to 4.0 min (16 atoms, 36 k-points, light settings) on 4 vCPUs (Intel Xeon), summing to 40 min.", "r²SCAN single point, 2 runs (8 atoms, spin-polarised): 32 s (72 k-points, light settings) and 2.5 min (256 k-points) on 16 vCPUs.", "r²SCAN relaxation, 5 runs (spin-polarised): from 40 s (8 atoms, 96 k-points, 4 steps) to 89 s (8 atoms, 200 k-points, 2 steps) on 16 vCPUs, summing to 4.9 min.", "r²SCAN single point, with its SCF unconverged (8 atoms, 72 k-points, spin-polarised, light settings): 3.3 min on 4 vCPUs (Intel Xeon).", "r²SCAN single point with band energies, 4 runs (16 atoms, spin-polarised): from 90 s (16 k-points, bands at 12 k-points) to 6.3 min (100 k-points, bands at 59 k-points) on 16 vCPUs (Intel Xeon), summing to 17 min.", "r²SCAN+SOC single point with band energies (16 atoms, 16 k-points, bands at 12 k-points): 12 min on 16 vCPUs (Intel Xeon).", "Together these used 13 vCPU-hours."]}}